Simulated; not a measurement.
{"formula": "UCoSn", "space_group": "P-62m", "property": "Bader charges", "method": {"name": "r²SCAN, with Bader's analysis of the density", "program": "our DFT code", "known_error": "In our tests on over 100 crystals, our DFT code's and VASP's mean charges of an element differed by 0.01 e in the median, and by about 0.3 e at most, in perchlorates, where our DFT code's match a calculation with all the electrons."}, "notes": ["Sites are numbered by element in the order of the structure's list, and are given only where an element's atoms differ by 0.05 e or more.", "A Bader charge is not an oxidation state: in a salt it's usually smaller, and in an alloy it also counts how the atoms share the space.", "Our own script averages the atoms' charges, and gives any maximum of the density on a bond between two like atoms of a non-metal or metalloid to those atoms.", "Electrons between the atoms, as in an electride, count as an atom's unless the density has a maximum there.", "The values leave out spin–orbit coupling.", "The remaining notes are on the crystal's structure and ground state.", "A partly filled 5f shell has several states in r²SCAN, and a calculation can end in one that is up to 0.1 eV per atom above the lowest, with another gap and another ranking of the magnetic orders. In our tests, r²SCAN's volumes for metals with moments on uranium ran from 4% too small to 7% too large.", "DFT can miss strong correlation in the 5f bands of uranium, so the real states at the Fermi level may be quite different.", "r²SCAN can give a metal moments that are too large, or that the real one lacks, and can choose the wrong order."], "caution": "The crystal's structure or ground state is in some doubt; see the notes after the results.", "structure": {"cell": {"a": 7.156, "c": 3.988}, "sites": [["U", "3f", 0.4225, 0, 0], ["Co", "1a", 0, 0, 0], ["Co", "2d", "1/3", "2/3", 0.5], ["Sn", "3g", 0.7522, 0, 0.5]], "relaxed_in": "r²SCAN", "starting_structure": "a calculated one from the Materials Project"}, "values": {"mean_charges_e": {"U": 1.21, "Co": -0.83, "Sn": -0.38}, "charges_of_unlike_sites_e": {"Co1": -0.65, "Co2": -0.92}, "mean_basin_volumes_Å3": {"U": 21.5, "Co": 16.1, "Sn": 21.4}}, "ground_state": {"method": "r²SCAN", "program": "our DFT code", "energy_above_hull_meV_per_atom": 0, "magnetic_order": "ferrimagnetic"}, "notes_on_the_results": {"notes": ["The remaining notes are on the crystal's structure and ground state.", "Learned potentials relaxed some other structures of this formula and put them higher, and DFT didn't calculate them, so one may still be lower.", "The ground state's moments on uranium are the spins alone, without the orbital moments that spin–orbit coupling brings. The real moments on uranium, and their order, may be quite different, and in many such metals they vanish."]}, "run_times": {"this_property": ["Our DFT code, r²SCAN single point with Bader charges (9 atoms, 637 k-points, spin-polarised): 4.5 min on 4 vCPUs (AMD EPYC)."]}}